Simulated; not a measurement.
{"formula": "B2O3", "space_group": "Cmc2_1", "property": "point defect", "of": {"defect": "interstitial Cu"}, "method": {"name": "HSE06 supercell at one k-point, with the atoms held where r²SCAN left them after a search in PBEsol, and corrected for its size", "program": "VASP 6.6.1, with our DFT code for the band gap and the permittivities, and pydefect 0.10.1 for the correction", "known_error": "Twelve levels of V to Ni in five semiconductors, none an oxide or halide, lay 0.2 eV too near the valence band on average and up to 0.75."}, "notes": ["Charges from +3 to −3 were calculated, in a supercell of 120 atoms whose images lie 10.0 Å apart. There, at one mean-value k-point, away from Γ, VASP relaxed 20 defect structures with PBEsol, and then, with r²SCAN, the best at each charge that the defect held. A relaxation stops, often at its first step in the second functional, once it is predicted to gain under 4 meV more in the first or 8 meV in the second, and that gain is counted. One that runs out of steps may have up to 50 meV left. The size correction (after Kumagai and Oba) uses a static permittivity of 6.1 to 6.3 by axis.", "The study in r²SCAN has these doubts. A charge more negative than −1 would be unusual for this defect, and isn't counted. Its last electrons may be trapped on the host's atoms beside it. Whether a charge more negative than −1 is stable isn't known, since that turns on an energy that this method can't give. The hybrid ran only on its structures, so a level beside a charge of −3 isn't settled here either.", "Where Cu has a partly filled d or f shell, its levels are less sure, since its structures and spins come from semilocal functionals, and a hybrid too can misplace such a shell.", "Each charge's spin was chosen at a k-point that splits degenerate levels, and in PBEsol unless another came close there, so a higher one may be the true one. Only its likeliest places were calculated, so a lower one may have been missed. Only the nearest neighbours are listed, so longer bonds may be left out.", "The remaining notes are on the crystal's structure and ground state.", "The measured crystal that matches it was made under high pressure, and may be only metastable at normal pressure.", "A real form can lie above another if it is made at high pressure or temperature. DFT can also misrank two forms, as r²SCAN puts rutile above anatase, and hcp Co above bcc.", "The gap in r²SCAN is typically 20 to 30% too narrow, by our tests."], "caution": "Some of these results are doubtful; see the notes after them.", "structure": {"cell": {"a": 7.809, "b": 4.617, "c": 4.132}, "sites": [["B", "8b", 0.1651, 0.1591, 0], ["O", "4a", 0, 0.2453, 0.9325], ["O", "8b", 0.2091, 0.1304, 0.3505]], "relaxed_in": "r²SCAN", "starting_structure": "a measured one from the Crystallography Open Database"}, "values": {"host_band_gap_eV": 10.64, "stable_charges": [2, 1, -1], "further_charges_may_be_stable": true, "transition_levels": [{"charges": "+2/+1", "above_valence_band_eV": 2.11, "below_conduction_band_eV": 8.53}, {"charges": "+1/-1", "above_valence_band_eV": 6.8, "below_conduction_band_eV": 3.84}]}, "ground_state": {"method": "r²SCAN", "program": "our DFT code", "energy_above_hull_meV_per_atom": 11, "magnetic_order": "none"}, "notes_on_the_results": {"notes": ["VASP then ran HSE06 on six of the defect's structures and on the perfect cell, with the atoms held. Those are the states that were stable in r²SCAN or might become so, with any other spin that lay lowest in PBEsol but that neither of the two could hold, and the hybrid hasn't tested any other charge. The valence-band top is the perfect cell's highest level, moved by r²SCAN's step from its k-point to the true top, and the gap of 10.6 eV is HSE06's by our DFT code.", "As the Fermi level rises through the gap, the defect's charge seems to go from +2 to +1, then −1, then −3. (+2/+1) lies 2.11 eV above the valence-band top and 8.53 eV below the conduction-band bottom. (+1/−1) lies 6.80 eV above the valence-band top and 3.84 eV below the conduction-band bottom. It takes more than one electron at once (negative U), and there the charge 0 lies 1.74 eV higher. (−1/−3) isn't settled, and came out 8.01 eV above the valence-band top and 2.63 eV below the conduction-band bottom. It takes more than one electron at once (negative U), and there the charge −2 lies 0.61 eV higher.", "Counting from the valence-band top, the study from r²SCAN's energies, in the same gap, has (+2/+1) at 2.21 eV; (+1/−1) at 6.79 eV; (−1/−3) at 7.94 eV. Not all of that study's levels are settled.", "At a charge of +1, it has 4 O at 1.90 to 2.14 Å. At a charge of +2, with one unpaired electron and 77% of the atoms' spin on one Cu, it has 5 O at 1.90 to 2.04 Å. At a charge of −1, it has 4 O at 1.91 to 2.28 Å and 2 B at 2.14 Å. At a charge of −3, it has 3 B at 1.85 to 2.02 Å and 2 O at 2.19 to 2.24 Å, and 2 B atoms have moved 0.7 to 0.8 Å towards it.", "HSE06 often makes so wide a gap too narrow, by a few tenths of an eV or, in the widest, by over 2 eV, so levels may lie further from one edge or both than is given, and one just inside the true gap may be missed.", "The remaining notes are on the crystal's structure and ground state.", "The crystal lies 11 meV per atom above another structure of this formula, a measured one (COD 1510796) in space group P3_121."]}, "run_times": {"this_property": ["Our DFT code, r²SCAN single point (10 atoms, 120 k-points): 6 s on 4 vCPUs (AMD EPYC).", "Our DFT code, HSE06 single point with band energies (10 atoms, 64 k-points, bands at 4 k-points): 16 s on 16 vCPUs (AMD EPYC).", "Our DFT code, r²SCAN single point with band energies (10 atoms, 7×7×7 k-mesh, bands at 4 k-points): 8 s on 4 vCPUs (AMD EPYC).", "Our DFT code, r²SCAN DFPT Γ-point phonons, permittivity and Born charges with their ground state (10 atoms, 120 k-points, further k-points of its own for the field's response): 11 s on 16 vCPUs (AMD EPYC).", "pydefect, finite-size charge corrections, 30 runs: 2 to 4 s each on 4 vCPUs, summing to 82 s.", "Its runs, timed or not, include those on the perfect crystal, and the semilocal search for the defect's structures."]}}